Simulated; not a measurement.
{"material": "amorphous Al₅₂Hf₂₄Zr₁₆Ti₈ oxide", "family": "amorphous high-κ oxides", "design": {"base": "Al", "second": "Hf", "second_percent": 24, "third": "Ti", "third_percent": 8, "fourth": "Zr", "fourth_percent": 16, "nitrogen": 0}, "nominal_atomic_percent": {"Al": 18.98, "Hf": 8.76, "O": 63.5, "Ti": 2.92, "Zr": 5.84}, "method": "One cell of this glass, which learned potentials quenched from the melt and DFT then relaxed. One cell's values scatter about the glass's. Springs kept the hot anions from pairing. So fast a quench leaves more disorder than a real glass has, and the composition may really crystallise or unmix. VASP then calculated the cells in r²SCAN+rVV10 at one k-point, without spin. A learned potential proposes how the ions follow a strain or a field, and directions in which it slides are pinned. That can leave one cell's modulus a fifth too high. The moduli are Voigt's averages, an upper bound. Neighbours are counted within 1.32 times the cation's usual distance to its three nearest anions, and their means are over the cations. The mean bond length averages each kind of bond's median. The formation energy is from the elements' crystals and molecules, with no correction. The electrons' responses are plain r²SCAN's. The spectrum is of independent electrons on a finer mesh, with the empty bands raised by HSE06's shift. Tauc's line is fitted where α is 30,000 to 200,000 per cm, and no gap is given where it ends well below the cells' lowest transitions. The index is at 633 nm, from ε∞ in a finite field, with that spectrum's dispersion.", "check_against_measurements": {"summary": "Against measurements on dense films and bulk glasses of oxides and oxynitrides, this method's mean error, and its root-mean-square error in a change, were: density 1% low and 5% (45 cases); Young's modulus 18% low and 21% (29 cases); index 1% high and 3% (34 cases); dielectric constant κ 3% low and 37% (76 cases); Tauc gap 13% low and 23% (31 cases, and 1 with no value). Over amorphous materials of all sorts, they were 1% high and 2% for 50 bond lengths, and 1% high and 13% for 53 coordination numbers. No formation energy or thermal conductivity was compared.", "properties": {"density": {"bar": "met", "least_change_taken_as_resolved": "12%"}, "Young's modulus": {"bar": "missed, with an error in a change of 21% (23% among films), against a bar of 11% and 64% for predicting no change", "least_change_taken_as_resolved": "26%"}, "refractive index": {"bar": "missed, with an error in a change of 4.1% among films, against a bar of 3.5% and 19% for predicting no change", "least_change_taken_as_resolved": "7%"}, "dielectric constant κ": {"bar": "missed, with an error in a change of 37% (45% among films), against a bar of 15% and 90% for predicting no change", "least_change_taken_as_resolved": "57%"}, "Tauc gap": {"bar": "missed, with an error in a change of 23%, against a bar of 9% and 39% for predicting no change", "least_change_taken_as_resolved": "26%"}, "mean bond length": {"bar": "missed, with an error in a change of 2.7% among films, against a bar of 2% and 22% for predicting no change", "least_change_taken_as_resolved": "4%"}, "mean coordination number": {"bar": "missed, with an error in a change of 13% (15% among films), against a bar of 10% and 69% for predicting no change", "least_change_taken_as_resolved": "17%"}}}, "atoms_in_the_cell": {"Al": 18, "Hf": 9, "O": 63, "Ti": 3, "Zr": 6}, "density_g_per_cm3": 5.489, "youngs_modulus_gpa": 147.621, "mean_coordination": 5.361, "mean_bond_length_angstrom": 1.963, "formation_energy_ev_per_atom": -3.421, "static_dielectric_constant": 17.245, "refractive_index": 1.964, "bulk_modulus_gpa": 115.96, "shear_modulus_gpa": 57.314, "electronic_dielectric_constant": 3.749, "hse06_gap_between_levels_at_gamma_ev": 4.444, "failures": [], "structure_from_the_learned_potential": {"cubic_cell_side_angstrom": 10.478, "positions_angstrom": {"Al": [[8.523, 3.707, 1.182], [10.429, 10.276, 0.213], [3.25, 5.78, 5.67], [7.365, 8.871, 3.732], [2.288, 0.695, 6.535], [6.189, 5.278, 5.164], [3.576, 3.05, 2.496], [7.007, 10.407, 8.348], [2.1, 2.088, 0.326], [6.12, 3.118, 3.089], [0.916, 7.464, 1.859], [9.268, 2.596, 9.306], [7.735, 0.442, 5.521], [3.956, 7.909, 0.406], [9.148, 6.111, 3.958], [7.452, 10.342, 0.893], [3.693, 7.63, 3.159], [3.243, 6.935, 8.235]], "Hf": [[1.115, 7.869, 5.112], [6.482, 5.932, 9.347], [8.968, 5.958, 7.047], [9.228, 1.411, 3.083], [3.345, 3.492, 8.332], [3.916, 10.346, 9.117], [0.709, 5.12, 9.436], [0.554, 4.499, 2.412], [5.945, 2.717, 10.458]], "O": [[9.837, 7.236, 5.646], [5.006, 6.7, 8.107], [6.518, 4.801, 3.526], [7.317, 6.458, 5.822], [1.179, 8.818, 3.257], [1.07, 9.679, 6.029], [8.49, 10.18, 4.069], [2.764, 7.521, 1.638], [7.729, 9.629, 9.79], [6.645, 9.438, 2.225], [9.032, 4.82, 5.233], [4.893, 6.396, 5.575], [3.736, 1.709, 7.274], [4.327, 9.645, 0.573], [7.677, 2.652, 2.474], [2.175, 3.433, 1.578], [9.996, 6.681, 8.793], [3.195, 4.218, 6.478], [0.86, 1.742, 6.764], [4.234, 3.526, 4.024], [1.417, 0.526, 0.949], [10.303, 9.269, 9.08], [3.059, 0.852, 4.956], [8.821, 1.941, 5.071], [6.292, 1.529, 8.715], [1.633, 3.177, 9.431], [3.5, 1.301, 2.241], [5.258, 6.713, 0.341], [5.305, 7.116, 2.942], [5.987, 3.76, 6.043], [6.427, 1.383, 6.257], [7.564, 4.725, 8.015], [10.26, 8.404, 0.809], [9.094, 0.218, 1.391], [2.208, 10.409, 8.166], [10.063, 2.858, 1.831], [0.027, 4.586, 7.406], [8.948, 5.085, 2.356], [7.938, 2.382, 10.415], [7.588, 7.377, 8.161], [2.392, 7.028, 6.689], [8.338, 10.254, 7.12], [0.604, 1.286, 3.764], [8.684, 2.473, 7.63], [3.733, 1.833, 9.974], [2.688, 5.439, 8.941], [0.883, 5.874, 0.849], [5.289, 3.941, 8.895], [6.535, 9.202, 5.27], [3.216, 8.273, 9.326], [0.303, 6.508, 3.318], [5.679, 1.396, 3.677], [5.48, 9.548, 7.987], [5.049, 3.399, 1.657], [6.051, 0.934, 0.92], [6.954, 4.599, 0.513], [10.235, 1.16, 9.425], [0.964, 3.975, 4.289], [2.69, 6.7, 4.256], [3.916, 9.4, 3.297], [8.002, 7.307, 3.318], [7.848, 6.957, 0.253], [9.62, 4.111, 10.129]], "Ti": [[5.011, 0.083, 2.31], [9.069, 7.952, 9.804], [6.897, 2.932, 7.488]], "Zr": [[2.035, 0.171, 3.16], [6.74, 6.244, 1.975], [10.338, 0.085, 7.61], [4.651, 2.116, 5.433], [6.091, 7.806, 6.7], [10.309, 3.249, 5.752]]}}, "structure_relaxed_by_dft": {"cubic_cell_side_angstrom": 10.467, "positions_angstrom": {"Al": [[8.522, 3.709, 1.174], [10.412, 10.245, 0.218], [3.261, 5.717, 5.636], [7.34, 8.856, 3.726], [2.287, 0.679, 6.527], [6.207, 5.278, 5.163], [3.568, 3.064, 2.503], [6.986, 10.399, 8.322], [2.088, 2.079, 0.35], [6.11, 3.126, 3.092], [0.916, 7.474, 1.847], [9.284, 2.594, 9.293], [7.709, 0.448, 5.508], [3.959, 7.921, 0.39], [9.146, 6.113, 3.974], [7.429, 10.308, 0.891], [3.692, 7.623, 3.144], [3.244, 6.91, 8.216]], "Hf": [[1.128, 7.831, 5.093], [6.473, 5.926, 9.341], [8.966, 5.951, 7.042], [9.205, 1.419, 3.068], [3.34, 3.467, 8.357], [3.902, 10.352, 9.086], [0.712, 5.115, 9.429], [0.553, 4.51, 2.417], [5.953, 2.72, 10.461]], "O": [[9.831, 7.215, 5.636], [5.006, 6.681, 8.098], [6.524, 4.801, 3.527], [7.317, 6.461, 5.833], [1.194, 8.805, 3.249], [1.103, 9.654, 6.007], [8.458, 10.176, 4.049], [2.767, 7.523, 1.619], [7.68, 9.61, 9.771], [6.619, 9.414, 2.217], [9.005, 4.807, 5.232], [4.892, 6.376, 5.571], [3.74, 1.664, 7.297], [4.319, 9.66, 0.557], [7.657, 2.654, 2.451], [2.167, 3.441, 1.584], [9.992, 6.668, 8.776], [3.248, 4.153, 6.469], [0.864, 1.739, 6.749], [4.225, 3.554, 4.027], [1.407, 0.518, 0.961], [10.25, 9.248, 9.057], [3.058, 0.869, 4.952], [8.788, 1.942, 5.055], [6.277, 1.526, 8.713], [1.613, 3.163, 9.438], [3.482, 1.315, 2.229], [5.268, 6.731, 0.339], [5.307, 7.116, 2.948], [6.022, 3.76, 6.039], [6.402, 1.374, 6.265], [7.569, 4.714, 8.019], [10.254, 8.417, 0.806], [9.066, 0.226, 1.377], [2.168, 10.404, 8.171], [10.056, 2.859, 1.826], [0.031, 4.566, 7.403], [8.951, 5.078, 2.363], [7.939, 2.392, 10.383], [7.591, 7.366, 8.167], [2.39, 6.969, 6.667], [8.322, 10.242, 7.106], [0.592, 1.302, 3.767], [8.693, 2.462, 7.615], [3.722, 1.847, 9.967], [2.698, 5.41, 8.927], [0.883, 5.88, 0.847], [5.282, 3.94, 8.898], [6.514, 9.199, 5.261], [3.218, 8.265, 9.291], [0.309, 6.514, 3.318], [5.654, 1.414, 3.682], [5.464, 9.529, 7.965], [5.04, 3.403, 1.66], [6.054, 0.936, 0.932], [6.952, 4.599, 0.519], [10.228, 1.145, 9.414], [0.97, 3.995, 4.303], [2.703, 6.665, 4.231], [3.911, 9.394, 3.293], [7.999, 7.3, 3.325], [7.863, 6.943, 0.266], [9.611, 4.116, 10.118]], "Ti": [[4.995, 0.103, 2.308], [9.031, 7.936, 9.754], [6.909, 2.935, 7.492]], "Zr": [[2.024, 0.18, 3.173], [6.743, 6.243, 1.977], [10.334, 0.082, 7.594], [4.63, 2.147, 5.456], [6.072, 7.803, 6.687], [10.288, 3.239, 5.748]]}}, "run_times": ["melt and quench on the learned potential PET-MAD-S 1.6, 6 runs (99 to 104 atoms): 4,890 to 5,339 s each on 4 vCPUs (AMD EPYC).", "r²SCAN+rVV10 relaxation in VASP, 6 runs (99 to 104 atoms): 303 to 604 s each on 16 vCPUs (AMD EPYC, Intel Xeon).", "r²SCAN response to a field in VASP, 4 runs (99 to 104 atoms): 1,067 to 2,091 s each on 16 vCPUs (AMD EPYC, Intel Xeon).", "r²SCAN+rVV10 force constants in VASP, 4 runs (99 to 104 atoms): 626 to 779 s each on 16 vCPUs (AMD EPYC, Intel Xeon).", "r²SCAN+rVV10 elastic constants in VASP, 6 runs (99 to 104 atoms): 757 to 1,474 s each on 16 vCPUs (AMD EPYC, Intel Xeon).", "HSE06 levels in VASP, 4 runs (99 to 104 atoms): 141 to 183 s each on 16 vCPUs (AMD EPYC, Intel Xeon).", "r²SCAN optical spectrum in VASP, 4 runs (99 to 104 atoms): 536 to 1,330 s each on 16 vCPUs (AMD EPYC, Intel Xeon)."]}